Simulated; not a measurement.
{"formula": "BaNi2", "space_group": "P2_1/m", "property": "orbital make-up of the electronic states", "method": {"name": "r²SCAN+rVV10, with Löwdin's projections of the states", "program": "our DFT code", "known_error": "In our tests on 61 crystals, our DFT code and VASP agreed within 0.05 eV on a centre and 1 point on a share nine times in ten, but another choice of orbitals often changes a share by 10 to 60% of itself, and typically moves a centre by 0.1 eV, or by 0.3 for an early metal's d and 0.7 for a metal's p."}, "notes": ["Our DFT code projects the states on free atoms' orbitals, made orthogonal by Löwdin's method, and our own script averages over energy, so counts and shares are approximate.", "A shell's centre is the mean energy of the middle 80% of its filled states, over all its element's atoms, and its marks are the means around their 10% and 90% points. Its count includes its share of the bonds, so a formally empty shell has one too.", "Energies are from the Fermi level, and states are counted down to −12 eV, or −17 for Ba 5p. A shell may have gaps between its marks, so its centre is a mean and needn't be a level. Weight in a distant band can pull a mark far out, and the centre too.", "Densities of states are of both spins, and are converged to about 5%, except beside narrow peaks and in dips. Those at the Fermi level are averaged over about 0.1 eV, so beside a steep edge they take in its tail.", "The rest of the states lies in shells that aren't named, such as most elements' outer s, or in no orbital, as between the atoms. Most metals' empty p shells aren't projected on, so their neighbours' counts and shares take in part of that weight.", "The empty d shell of Ba is projected on for the shares, and not for the counts.", "The d shell of Ba is wide enough to take in part of the neighbours' states, so its weight at the Fermi level can be too high.", "These states are calculated without spin–orbit coupling, which would split Ba 5p.", "The remaining notes are on the crystal's structure and ground state.", "r²SCAN+rVV10 can give a metal moments that are too large, or that the real one lacks, and can choose the wrong order."], "caution": "The crystal's structure or ground state is in some doubt; see the notes after the results.", "structure": {"cell": {"a": 4.57, "b": 4.069, "c": 8.897, "beta": 90.74}, "sites": [["Ba", "2e", 0.2399, 0.25, 0.2727], ["Ni", "2e", 0.1227, 0.25, 0.9537], ["Ni", "2e", 0.6277, 0.25, -0.0004]], "relaxed_in": "r²SCAN+rVV10", "starting_structure": "a calculated one from the Alexandria database"}, "values": {"filled_shells": {"Ba 5p": {"electrons_per_atom": 6.0, "centre_eV": -14.15, "lower_mark_eV": -14.4, "upper_mark_eV": -14.0}, "Ni 3d": {"electrons_per_atom": 8.9, "centre_eV": -1.87, "lower_mark_eV": -3.5, "upper_mark_eV": -0.5}}, "states_at_the_fermi_level_per_eV_per_atom": 0.87, "mean_states_per_eV_per_atom_in_ranges_from_the_fermi_level": {"−1.5 to 0 eV": 1.77, "−0.3 to 0 eV": 1.24, "0 to 0.3 eV": 0.79, "0 to 1.5 eV": 0.85}, "shares_at_the_fermi_level_percent": {"Ni 3d": 66, "Ba 5d": 20, "the rest": 14}, "states_at_the_fermi_level_per_eV_per_atom_of_its_element": {"Ba 5d": 0.52, "Ni 3d": 0.86}}, "ground_state": {"method": "r²SCAN+rVV10", "program": "our DFT code", "energy_above_hull_meV_per_atom": 86, "magnetic_order": "ferromagnetic"}, "notes_on_the_results": {"notes": ["Within 1.5 eV of the Fermi level the density of states, per eV and atom and averaged over about 0.1 eV, is highest (2.68) at the lower end of that range. Within 1.5 eV of the Fermi level it is lowest (0.76) at +1.00 eV.", "The remaining notes are on the crystal's structure and ground state.", "Learned potentials relaxed some other structures of this formula and put them higher, and DFT didn't calculate them, so one may still be lower."]}, "run_times": {"this_property": ["Our DFT code, r²SCAN+rVV10 single point with density of states, 2 runs (6 atoms, 288 k-points, 1,920-point k-mesh for the density of states, spin-polarised): 90 s to 2.2 min each on 16 vCPUs (AMD EPYC).", "Of these, the runs added for the analysis of the shells (methods run: r²SCAN+rVV10) used 35 vCPU-minutes.", "Of these, the runs added for the analysis of the Fermi level (methods run: r²SCAN+rVV10) used 24 vCPU-minutes.", "A calculation may also rest on runs that weren't added for it."]}}